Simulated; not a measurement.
{"formula": "Hg2TcF5", "space_group": "C2/m", "property": "electric field gradients and quadrupole couplings", "method": {"name": "r²SCAN+rVV10", "program": "dft", "known_error": "These runs use the DFT code's usual PAW data, as the ground state did."}, "notes": ["The gradients are for atoms at rest. Vzz is the tensor's principal value of largest size. A coupling is the size of eQVzz/h, for the isotope's tabulated quadrupole moment Q (Stone, IAEA, INDC(NDS)-0833, 2021). A site's number counts its element's sites in the structure's order.", "Spin–orbit coupling is left out, which can move the gradients at and beside Hg. In our tests it moved some heavy elements' by next to nothing, and Bi's in Bi₂Se₃ by over half.", "We haven't compared a gradient at Hg with measurement, so the known error doesn't cover it.", "The gradients are those of the magnetic state, whose order, uneven filling of the orbitals or slight distortion can give a site a gradient or an asymmetry that the structure's symmetry forbids. Where it makes a site's atoms differ, the largest is given. An NQR line leaves out the hyperfine field of that order, which would split it.", "The remaining notes are on the crystal's structure and ground state.", "Without a U, r²SCAN+rVV10 can turn an insulating oxide or halide with moments into a metal.", "r²SCAN+rVV10 can give a metal moments that are too large, or that the real one lacks, and can choose the wrong order."], "caution": "Some of these results are doubtful; see the notes after them.", "values": {"sites": {"Hg": {"Vzz_1e21_V_per_m2": 22.2, "asymmetry": 0.78, "Vzz_axis": "at 73° to its shortest bond (to F)", "isotope": "201Hg", "quadrupole_coupling_size_MHz": 207, "highest_NQR_line_MHz": 114}, "Tc": {"Vzz_1e21_V_per_m2": 15.0, "asymmetry": 0.7, "isotope": "99Tc", "quadrupole_coupling_size_MHz": 46.8, "highest_NQR_line_MHz": 7.48}, "F1": {"Vzz_1e21_V_per_m2": 17.6, "asymmetry": 0.08}, "F2": {"Vzz_1e21_V_per_m2": 8.89, "asymmetry": 0.19}, "F3": {"Vzz_1e21_V_per_m2": 8.11, "asymmetry": 0.59}}}, "structure": {"cell": {"a": 4.169, "b": 12.033, "c": 5.848, "beta": 108.57}, "sites": [["Hg", "4g", 0, 0.3195, 0], ["Tc", "2c", 0, 0, 0.5], ["F", "2d", 0, 0.5, 0.5], ["F", "4h", 0, 0.1589, 0.5], ["F", "4i", 0.1848, 0, 0.8506]], "relaxed_in": "r²SCAN+rVV10", "starting_structure": "a calculated one from the Alexandria database"}, "ground_state": {"method": "r²SCAN+rVV10", "program": "dft", "energy_above_hull_meV_per_atom": 60, "magnetic_order": "ferromagnetic", "kind_of_order_is_decided_in_this_method": false}, "notes_on_the_results": {"notes": ["At Tc, F1, F2 and F3, a coarser mesh of k-points may change the gradient by up to a quarter, or by 0.04 × 10²¹ V/m² where it is small.", "The remaining notes are on the crystal's structure and ground state.", "The crystal's relaxation began in space group Cm with 8 atoms in the primitive cell, and ended within 0.03 Å of the higher symmetry of space group C2/m.", "The crystal's strongest bonds, judged by their lengths, formed chains before its relaxation, and now form a three-dimensional network.", "The magnetic order is undecided, since the lowest states are too close to rank with confidence."]}, "run_times": {"this_property": ["r²SCAN+rVV10 single point with electric field gradients (8 atoms, 3,000 k-points, spin-polarised): 3.6 min on 16 vCPUs (Intel Xeon).", "r²SCAN+rVV10 single point with electric field gradients on a coarser k-mesh as a check (8 atoms, 1,485 k-points, spin-polarised): 58 s on 16 vCPUs (Intel Xeon).", "Together these used 73 vCPU-minutes."]}}